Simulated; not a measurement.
{"formula": "CuGePS", "space_group": "R3m", "property": "point defect", "of": {"defect": "Dy on Cu's site"}, "method": {"name": "HSE06 supercell at one k-point, with the atoms held where r²SCAN left them after a search in PBEsol, and corrected for its size, with the 4f electrons of Dy held in the core, as many as Dy³⁺ has", "program": "VASP 6.6.1, with our DFT code for the band gap and the permittivities, and pydefect 0.10.1 for the correction", "known_error": "This sort of defect wasn't checked systematically, but donors' levels deeper than 0.1 eV were 0.3 eV from measured ones on average, and anion vacancies' 0.5 eV; any level at which the 4f shell of Dy gains or loses an electron is missing, and so is any charge that needs one; those tests had no host whose gap r²SCAN closes."}, "notes": ["A shallow level's depth isn't the hybrid's own, since the model takes its mass and permittivity from the study in r²SCAN.", "The remaining notes are on the crystal's structure and ground state.", "r²SCAN puts Cu's and Ag's filled d levels too high, so such a compound's gap is typically 0.6 to 1.1 eV too narrow, and can close."], "caution": "Some of these results are doubtful; see the notes after them.", "structure": {"cell": {"a": 3.747, "c": 18.463}, "sites": [["Cu", "3a", 0, 0, 0], ["Ge", "3a", 0, 0, 0.4928], ["P", "3a", 0, 0, 0.8798], ["S", "3a", 0, 0, 0.3731]], "relaxed_in": "r²SCAN", "starting_structure": "a calculated one, made by putting other elements into a structure from the Materials Project or the Crystallography Open Database and relaxing it with the learned potential PET-OMat"}, "values": {"host_band_gap_eV": 0.64, "stable_charges": [2, 1, 0], "further_charges_may_be_stable": true, "transition_levels": [{"charges": "+2/+1", "above_valence_band_eV": 0.54, "below_conduction_band_eV": 0.1, "kind": "shallow donor"}, {"charges": "+1/0", "above_valence_band_eV": 0.62, "below_conduction_band_eV": 0.03, "kind": "shallow donor"}]}, "ground_state": {"method": "r²SCAN", "program": "our DFT code", "energy_above_hull_meV_per_atom": 0, "magnetic_order": "none"}, "notes_on_the_results": {"notes": ["Charges from +2 to 0 were calculated, in a supercell of 48 atoms whose images lie 9.9 Å apart. There, at one mean-value k-point, away from Γ, VASP relaxed nine defect structures with PBEsol, and then, with r²SCAN, the best at each charge that the defect held. A relaxation stops, often at its first step in the second functional, once it is predicted to gain under 4 meV more in the first or 8 meV in the second, and that gain is counted. One that runs out of steps may have up to 50 meV left. The size correction (after Kumagai and Oba) uses a static permittivity of 11.7 to 13.2 by axis, from our DFT code's perturbation theory with r²SCAN. That functional gives this crystal next to no gap, so the permittivity is a rough one, from a coarse k-mesh that avoids the points of high symmetry.", "VASP then ran HSE06 on two of the defect's structures and on the perfect cell, with the atoms held. Those are the states that were stable in r²SCAN or might become so, and the hybrid hasn't tested any other charge. The valence-band top is the perfect cell's highest level, moved by r²SCAN's step from its k-point to the true top, and the gap of 0.6 eV is HSE06's by our DFT code.", "As the Fermi level rises through the gap, the defect's charge goes from +2 to +1, then 0. (+2/+1) is shallow: no deeper state of its electron was found, and a hydrogen-like model with a calculated band mass of 0.27 free-electron masses binds it by roughly 0.1 eV. (+1/0) is shallow: no deeper state of its electron was found, and a hydrogen-like model with a calculated band mass of 0.27 free-electron masses binds it by roughly 0.025 eV. No negative state was found to be stable in the gap.", "Counting from the valence-band top, the study from r²SCAN's energies, in the same gap, has (+2/+1) shallow, about 0.1 eV from the conduction-band bottom by a hydrogen-like model; (+1/0) shallow, about 0.025 eV from the conduction-band bottom by a hydrogen-like model.", "At a charge of +2, it has 3 S at 2.55 Å and 1 P at 2.67 Å, where Cu had 1 P at 2.22 Å and 3 S at 2.28 Å.", "In HSE06 some of the charge is in a band at a charge of +1, so that state is left out.", "The 4f electrons of Dy are held in the core, so any band edge, level or trapping that they would bring is left out. No run was made at a negative charge, since the search stops where PBEsol shows no level of the defect's own for more electrons, so such a state isn't ruled out.", "These further numbers aren't settled. A state at a charge of +1 isn't counted, since some of the charge is in a band. If it is counted, then by HSE06's own states, at +2 and +1, (+2/+1) lies 0.27 eV below the conduction-band bottom. The energy of so spread an electron depends on the cell. At its one k-point, the perfect crystal's lowest empty level lies 0.44 eV above the conduction-band bottom, and the electron gains up to 0.15 eV by exchange with itself.", "With so narrow a gap in r²SCAN the bands are far from parabolic, so the band mass is rough, and so is a shallow level's depth. Only the nearest neighbours are listed, so longer bonds may be left out."]}, "run_times": {"this_property": ["Our DFT code, r²SCAN single point, 2 runs (4 atoms): 5 s (108 k-points) and 19 s (2,916 k-points) on 4 vCPUs (AMD EPYC).", "Our DFT code, HSE06 single point with band energies, 2 runs (4 atoms, 196 k-points): 21 s (bands at 1 k-point) and 25 s (bands at 3 k-points) on 16 vCPUs (AMD EPYC).", "Our DFT code, HSE06 single point (4 atoms, 196 k-points): 13 s on 16 vCPUs (AMD EPYC).", "Our DFT code, r²SCAN single point with band energies (4 atoms, 256 k-points, bands at 4 k-points): 6 s on 4 vCPUs (AMD EPYC).", "Our DFT code, r²SCAN DFPT permittivity and Born charges with their ground state (4 atoms, 108 k-points): 81 s on 4 vCPUs (AMD EPYC).", "Our DFT code, r²SCAN DFPT Γ-point phonons with their ground state (4 atoms, 108 k-points): 3.5 min on 4 vCPUs (AMD EPYC).", "pydefect, finite-size charge corrections, 8 runs: 2 to 3 s each on 4 vCPUs, summing to 19 s.", "Its runs, timed or not, include those on the perfect crystal, and the semilocal search for the defect's structures."]}}